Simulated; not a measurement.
{"formula": "Hg3CdTe4", "space_group": "Pmn2_1", "property": "band gap", "method": {"name": "HSE06, without phonons or spin–orbit coupling, but for the values that name the coupling", "program": "dft"}, "notes": ["The change that spin–orbit coupling makes to the gap is from HSE06 made self-consistent with it.", "The gap with the coupling is the one to compare with measurement.", "In our tests on 16 gaps under 4 eV, HSE06 with the coupling was 0.2 eV narrower than measured on average, and it can be 1 eV narrower in an ionic crystal."], "caution": "Some of these results are doubtful; see the notes after them.", "values": {"band_gap_eV": 0.38, "gap_type": "direct", "valence_top_at": "Γ", "conduction_bottom_at": "Γ", "least_direct_gap_eV": 0.38, "band_gap_with_spin_orbit_eV": 0.08, "least_direct_gap_with_spin_orbit_eV": 0.08}, "structure": {"cell": {"a": 9.207, "b": 7.975, "c": 7.572}, "sites": [["Hg", "2a", 0, 0.1663, 0], ["Hg", "4b", 0.25, 0.3329, 0.4989], ["Cd", "2a", 0, 0.8333, 0.5008], ["Te", "2a", 0, 0.1663, 0.626], ["Te", "2a", 0, 0.8331, 0.1271], ["Te", "4b", 0.2499, 0.6665, 0.6253]], "relaxed_in": "r²SCAN+rVV10", "starting_structure": "a calculated one from the Alexandria database"}, "ground_state": {"method": "r²SCAN+rVV10", "program": "dft", "energy_above_hull_meV_per_atom": 10, "band_gap_eV": 0.0, "band_gap_with_spin_orbit_eV": 0.0, "magnetic_order": "none"}, "notes_on_the_results": {"notes": ["In so narrow a gap the coupling may have inverted the bands, which this calculation doesn't check.", "The remaining notes are on the crystal's structure and ground state.", "Another structure of this formula, one from the Materials Project in space group P-43m, lies 6 meV per atom below the crystal.", "The ground state's bands, in r²SCAN+rVV10, touch or overlap only slightly, and that functional can close a real gap."], "on_the_method": {"known_error": "In our tests on 27 semiconductors to which it gave under 1 eV, HSE06 missed the measured gap by 0.2 eV on average."}}, "run_times": {"this_property": ["HSE06 single point with band energies, 3 runs (16 atoms, 36 k-points): from 62 s (bands at 2 k-points) to 87 s (bands at 5 k-points) on 32 vCPUs (AMD EPYC), summing to 3.9 min.", "HSE06 single point with band energies, 5 runs (16 atoms): from 36 s (8 k-points, bands at 1 k-point) to 2.4 min (3×3×3 k-mesh, bands at 7 k-points) on 16 vCPUs (AMD EPYC), summing to 7.7 min.", "HSE06+SOC single point (16 atoms, 3×3×3 k-mesh): 19 min on 32 vCPUs (AMD EPYC).", "HSE06+SOC single point with band energies, 2 runs (16 atoms, 3×3×3 k-mesh, bands at 7 k-points): 2.9 to 3.4 h each on 8 vCPUs (AMD EPYC).", "Together these used 65 vCPU-hours."]}}